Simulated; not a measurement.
{"formula": "LaSn", "space_group": "Cmcm", "property": "phonon spectrum", "method": {"name": "harmonic phonons by finite displacements in r²SCAN", "program": "The DFT code for the forces and phonopy 4.13 for the interpolation, with our own scripts for the force constants and sums", "known_error": "In our tests on crystals that r²SCAN makes metals without moments, the entropy at 298 K was typically 2% from the measured one and at worst 13% too low (13 crystals), the highest optical frequency at Γ, without any longitudinal shift, typically 4% and at worst 14% (14), and the zone's boundary wasn't tested."}, "notes": ["The force constants are from frozen waves at 12 distinct wavevectors, on a superlattice that is at least 13 Å across.", "The electrons are smeared by 0.15 eV, which weakens any anomaly that comes from the Fermi surface.", "The sums over the modes are given whether or not the crystal survives to each temperature, and leave out anharmonicity, thermal expansion and the electrons' part.", "The k-points can move a metal's low modes far: in our tests a denser mesh raised one by half in one metal, and made a large imaginary one real in another.", "An instability that the Fermi surface causes between the calculated wavevectors could be missed, as could a weak one to a uniform strain.", "The Debye temperature is that of a Debye spectrum with the same mean frequency, and can lie far from the usual one, which rests on the sound waves.", "The dispersion's lines are in the reciprocal axes of the conventional cell, and run from Γ up to the wave that doubles the primitive cell. A point with * is interpolated, which is least sure for the lowest branches, and can make a real mode imaginary.", "Wavevectors q are in the reciprocal axes of the conventional cell. After ≡ comes the shortest equivalent one.", "The values leave out spin–orbit coupling."], "values": {"has_imaginary_modes": false, "highest_frequency_cm-1": 143, "optical_frequencies_at_gamma_cm-1": [73, 84, 95, 111, 120, 136, 138, 138, 142], "frequencies_at_zone_boundary_cm-1": {"q = (1, 0, 0) ≡ (0, 1, 0)": [34, 43, 66, 74, 84, 97, 103, 121, 126, 130, 136, 143], "q = (0, 0, 1/2)": [50, 50, 96, 96, 98, 98, 104, 104, 111, 111, 128, 128], "q = (1/2, 1/2, 1/2)": [59, 59, 73, 73, 77, 77, 106, 106, 129, 129, 140, 140], "q = (1/2, 1/2, 0)": [61, 83, 90, 93, 93, 99, 107, 112, 115, 122, 127, 132], "q = (1, 0, 1/2) ≡ (0, 1, 1/2)": [73, 73, 87, 87, 97, 97, 112, 112, 118, 118, 128, 128]}, "dispersion_cm-1": {"(ζ, 0, 0)": {"ζ = 0": [0, 0, 0, 73, 84, 95, 111, 120, 137, 138, 138, 142], "ζ = 1/4*": [39, 57, 61, 84, 93, 95, 110, 114, 132, 132, 134, 141], "ζ = 1/2": [61, 86, 91, 91, 94, 100, 107, 110, 120, 121, 123, 133], "ζ = 3/4*": [59, 64, 72, 79, 81, 101, 105, 115, 123, 126, 131, 138], "ζ = 1": [34, 43, 66, 74, 84, 97, 103, 121, 126, 130, 136, 143]}, "(0, ζ, 0)": {"ζ = 0": [0, 0, 0, 73, 84, 95, 111, 120, 137, 138, 138, 142], "ζ = 1/4*": [12, 14, 29, 73, 83, 93, 111, 122, 135, 136, 140, 140], "ζ = 1/2": [22, 28, 57, 71, 79, 89, 111, 124, 133, 133, 136, 142], "ζ = 3/4*": [30, 39, 68, 75, 80, 87, 109, 125, 126, 131, 136, 143], "ζ = 1": [34, 43, 66, 74, 84, 97, 103, 121, 126, 130, 136, 143]}, "(0, 0, ζ)": {"ζ = 0": [0, 0, 0, 73, 84, 95, 111, 120, 137, 138, 138, 142], "ζ = 1/8*": [13, 28, 28, 77, 81, 91, 114, 118, 136, 136, 136, 139], "ζ = 1/4*": [25, 54, 58, 81, 81, 86, 111, 117, 128, 130, 131, 135], "ζ = 3/8*": [38, 64, 78, 86, 87, 97, 105, 112, 116, 122, 125, 133], "ζ = 1/2": [50, 50, 96, 96, 98, 98, 104, 104, 111, 111, 128, 128]}}, "density_of_states": {"bin_width_cm-1": 10, "percent_of_modes": [0, 0, 1, 1, 2, 5, 7, 11, 12, 9, 12, 10, 12, 15, 1]}, "mean_frequency_cm-1": 99, "mean_frequency_by_element_cm-1": {"La": 97, "Sn": 100}, "debye_temperature_of_the_mean_frequency_K": 189, "widest_gap_cm-1": 0, "zero_point_energy_meV_per_atom": 18.4, "vibrational_free_energy_meV_per_atom": {"50 K": 17, "100 K": 10, "200 K": -19, "298 K": -60, "600 K": -231, "1000 K": -517}, "vibrational_entropy_J_per_K_mol_atoms": {"50 K": 7.3, "100 K": 19.6, "200 K": 35.3, "298 K": 44.9, "600 K": 62.2, "1000 K": 74.9}, "isochoric_heat_capacity_J_per_K_mol_atoms": {"50 K": 13.4, "100 K": 21.0, "200 K": 23.8, "298 K": 24.4, "600 K": 24.8, "1000 K": 24.9}, "isochoric_specific_heat_at_298_K_J_per_g_K": 0.19, "mean_on_site_force_constant_N_per_m": {"La": 83, "Sn": 77}, "rms_displacement_along_one_axis_at_298_K_Å": {"La": 0.092, "Sn": 0.098}, "rms_displacement_along_one_axis_at_0_K_Å": {"La": 0.037, "Sn": 0.04}, "rms_displacement_by_axis_at_298_K_Å": {"La": {"a": 0.089, "b": 0.091, "c": 0.096}, "Sn": {"a": 0.094, "b": 0.102, "c": 0.097}}}, "structure": {"cell": {"a": 4.839, "b": 12.006, "c": 4.446}, "sites": [["La", "4c", 0, 0.1361, 0.25], ["Sn", "4c", 0, 0.4136, 0.25]], "relaxed_in": "r²SCAN", "starting_structure": "a calculated one from the Materials Project"}, "ground_state": {"method": "r²SCAN", "program": "dft", "energy_above_hull_meV_per_atom": 0, "magnetic_order": "none"}, "notes_on_the_results": {"notes": ["The zone's boundary is listed only where a wave doubles the cell. The softest mode there has 54% of its kinetic energy on Sn and 46% on La, and moves the atoms mostly along c. Sn moves furthest.", "The spectrum has no gap wider than 6 cm⁻¹."]}, "run_times": {"this_property": ["r²SCAN single point (4 atoms, 1,536 k-points): 34 s on 4 vCPUs (Intel Xeon).", "r²SCAN single point, 42 runs: from 30 s (4 atoms, 1,536 k-points) to 2.5 min (16 atoms, 384 k-points) on 16 vCPUs, summing to 63 min.", "phonopy, phonon spectrum and thermal properties from given force constants (4 atoms): 1 s on 4 vCPUs (AMD EPYC).", "phonopy, phonon density of states from given force constants (4 atoms): 1 s on 4 vCPUs (AMD EPYC).", "phonopy, phonon dispersion from given force constants (4 atoms): 2 s on 4 vCPUs (AMD EPYC).", "Together these used 17 vCPU-hours."]}}